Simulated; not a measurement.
{"formula": "LaMg2Al10", "space_group": "Fmmm", "property": "electric field gradients and quadrupole couplings", "method": {"name": "r²SCAN", "program": "dft", "known_error": "In our tests on 74 crystals, 83 quadrupole couplings of various elements lay typically 10% from the measured ones, and within 25% four times in five, though small ones can be far off."}, "notes": ["The gradients are for atoms at rest. Vzz is the tensor's principal value of largest size. A coupling is the size of eQVzz/h, for the isotope's tabulated quadrupole moment Q (Stone, IAEA, INDC(NDS)-0833, 2021). A site's number counts its element's sites in the structure's order."], "caution": "Some of these results are doubtful; see the notes after them.", "structure": {"cell": {"a": 5.511, "b": 13.224, "c": 13.356}, "sites": [["La", "4a", 0, 0, 0], ["Mg", "8d", 0.25, 0, 0.25], ["Al", "8e", 0.25, 0.25, 0], ["Al", "16m", 0, 0.1141, 0.3923], ["Al", "16m", 0, 0.1818, 0.1758]], "relaxed_in": "r²SCAN", "starting_structure": "a calculated one from the Alexandria database"}, "values": {"sites": {"La": {"Vzz_1e21_V_per_m2": 1.29, "asymmetry": 0.05, "isotope": "139La", "quadrupole_coupling_size_MHz": 6.41, "highest_NQR_line_MHz": 1.37}, "Mg": {"Vzz_1e21_V_per_m2": -0.3, "asymmetry": 0.57, "isotope": "25Mg", "quadrupole_coupling_size_MHz": 1.44, "highest_NQR_line_MHz": 0.408}, "Al1": {"Vzz_1e21_V_per_m2": -0.73, "asymmetry": 0.02, "Vzz_axis": "at 32° to its shortest bond (to Al)", "isotope": "27Al", "quadrupole_coupling_size_MHz": 2.58, "highest_NQR_line_MHz": 0.773}, "Al2": {"Vzz_1e21_V_per_m2": 1.19, "asymmetry": 0.54, "Vzz_axis": "at 86° to its shortest bond (to Al)", "isotope": "27Al", "quadrupole_coupling_size_MHz": 4.2, "highest_NQR_line_MHz": 1.2}, "Al3": {"Vzz_1e21_V_per_m2": 1.83, "asymmetry": 0.65, "Vzz_axis": "along a", "isotope": "27Al", "quadrupole_coupling_size_MHz": 6.5, "highest_NQR_line_MHz": 1.82}}}, "ground_state": {"method": "r²SCAN", "program": "dft", "energy_above_hull_meV_per_atom": 77, "magnetic_order": "none"}, "notes_on_the_results": {"notes": ["By Löwdin's projections, Al1's p orbital along the axis of Vzz holds 0.71 electrons, and the two across it 0.71 each on average; Al2's p orbital along the axis of Vzz holds 0.69 electrons, and the two across it 0.81 each on average; Al3's p orbital along the axis of Vzz holds 0.63 electrons, and the two across it 0.77 each on average. These counts move charge from anions to cations, so they compare only between sites with like neighbours, and to about 0.03 electron. In our tests an imbalance of under 0.2 electron followed the gradient poorly.", "At La and Mg, a coarser mesh of k-points may change the gradient by up to a quarter, or by 0.04 × 10²¹ V/m² where it is small."]}, "run_times": {"this_property": ["r²SCAN single point with electric field gradients, 2 runs (13 atoms): 9 s (360 k-points) and 14 s (768 k-points) on 16 vCPUs (Intel Xeon).", "r²SCAN single point (13 atoms, 360 k-points): 10 s on 16 vCPUs (Intel Xeon).", "Together these used 8.8 vCPU-minutes."]}}